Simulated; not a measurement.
{"material": "amorphous SiO₂/largely crystalline HfO₂ with an oxide layer of 50% B and 50% Ce", "family": "dipole layers between amorphous silica and largely crystalline hafnia", "design": {"dopant": "B", "codopant": "Ce", "share": 50}, "added_cations_1e14_per_cm2": {"B": 3.63, "Ce": 3.63}, "method": "Learned potentials made this structure. NEP89 quenched the two films, and PET-MAD relaxed them, and then, with every mass set to 25 u, melted the middle of the stack at 5000 K, held it at 3200 K for 4.5 ps, cooled it to 1400 K in 9 ps and then to 100 K, and relaxed it. r²SCAN at 500 eV (PAW, Γ point, dipole correction) then relaxed it for up to 12 steps, towards 0.12 eV/Å. Atoms tagged 0 stayed where the potentials put them, and those tagged 2 moved as one body. The undoped stacks' and crystalline oxides' values were calculated beforehand in the DFT code, with the same PAW files. A threshold shift is the vacuum step of a blank, which is the same stack with a layer of HfO₂, less this stack's.", "check_against_measurements": "This method missed its check: for six elements, differences between mean shifts were 0.32 V off, where 0.25 was allowed and predicting no change gives 0.44. That supports a large change's direction, and not its size. The other quantities are unchecked. No measured shift was compared for B. No measured shift was compared for Ce.", "limits": "There is no silicon channel, gate metal or fixed charge, and the layer was put at the interface by hand. The potentials have no explicit long-range electrostatics. PET-MAD's energies favour large dipoles more than r²SCAN's do, so it probably exaggerates differences between layers. The slab's free faces can set its gap. The melt's height is fixed by an assumed volume for each oxide, which the added thickness mostly repeats.", "note": "This is one small glass. Its step scatters from glass to glass by 0.6 to 1.2 V, depending on the layer, so only the mean of many is a prediction. A state's shares are as the DFT code divides it among the atoms, and another division would give other shares.", "zero_of_the_shifts": "The blank only adds HfO₂ to HfO₂, which should shift nothing, yet its vacuum step lies 0.26 ± 0.05 V from that of the stack with no layer, for an unknown cause. So the zero of these shifts is unsure by about that much, and those from the blank were mostly more negative than the measured ones.", "threshold_shift_of_all_cells_V": {"mean": -0.518, "standard_error": 0.064, "cells": 124, "mean_from_the_stack_with_no_layer": -0.257}, "r2SCAN": {"vacuum_step_hafnia_less_silica_eV": 0.053, "slab_gap_eV": 0.722, "highest_filled_state_shares": {"O": 0.96, "Si": 0.0, "Hf": 0.04, "Ce": 0.0, "B": 0.0}, "lowest_empty_state_shares": {"O": 0.03, "Si": 0.0, "Hf": 0.0, "Ce": 0.97, "B": 0.0}, "threshold_shift_V": -1.108, "largest_force_left_eV_per_angstrom": 0.103, "dopants": {"B": {"effective_coordination_number": 3.36, "oxygen_bond_angstrom": 1.412, "share_of_its_oxygens_on_Si": 0.36, "share_of_its_oxygens_on_Hf": 0.36}, "Ce": {"effective_coordination_number": 4.89, "oxygen_bond_angstrom": 2.226, "share_of_its_oxygens_on_Si": 0.26, "share_of_its_oxygens_on_Hf": 0.63}}, "Si_O_Si_bridges": 43, "oxygens_on_one_Si": 10, "O_O_bonds": 0}, "structure_from_the_learned_potentials": {"cell_angstrom": [10.5, 10.5, 29.0], "elements": "O Si O O O Si Si Si Si O O Si O O Si O O Si O O O Si O O O O O Si Si Si O O O O O Si O Si O Si O O O Si Si O O O Si Si O O Si O Si O O O O O O Si O O Si O O O O O O Si Hf O O Hf O Hf O Hf O O Hf O Hf O O O O O Hf Hf Hf O O Hf O O O Hf O Hf O Hf O O O O Hf Hf Hf Hf O Hf O O O Hf O O O O O Hf O Hf O O O O Hf O O O O Hf O O O O O Hf O O Ce B O B Ce O O B Ce Ce O O O O O B O O O O O O", "tags": "0001011010000111101011011110001101000101110000011001111010000110010101112222112111222211111122212211222211112211122221122121221111122111212222111111111111111111111111", "positions_angstrom": [[9.705, 2.914, 5.341], [5.353, 4.503, 6.752], [2.316, 9.972, 5.866], [6.631, 6.109, 10.193], [0.91, 6.389, 7.682], [5.914, 7.665, 13.729], [3.757, 2.18, 13.5], [0.956, 6.766, 6.083], [3.566, 5.41, 13.74], [6.154, 0.969, 7.948], [7.594, 1.298, 5.78], [10.492, 2.656, 8.492], [0.578, 3.699, 7.396], [8.612, 8.051, 10.47], [4.505, 2.718, 10.81], [1.964, 7.443, 9.99], [1.761, 9.983, 10.445], [9.18, 1.547, 6.118], [4.981, 10.378, 10.391], [6.654, 5.392, 6.373], [2.761, 5.659, 12.319], [1.756, 8.504, 11.14], [1.204, 1.643, 8.87], [2.832, 8.624, 12.368], [2.302, 1.608, 13.131], [4.849, 1.923, 12.233], [8.358, 3.925, 11.922], [7.882, 5.614, 7.378], [3.874, 9.891, 6.403], [2.011, 6.292, 8.868], [1.016, 9.165, 13.868], [6.274, 8.518, 9.628], [5.508, 2.968, 6.235], [9.803, 0.585, 15.714], [10.183, 0.298, 5.768], [0.75, 9.684, 6.332], [4.953, 0.424, 5.7], [7.424, 7.401, 9.57], [9.308, 1.839, 7.717], [2.067, 4.596, 11.312], [0.42, 7.941, 11.834], [3.122, 3.392, 11.198], [0.666, 5.363, 5.26], [6.073, 1.426, 6.382], [3.725, 6.947, 6.565], [9.153, 5.271, 6.534], [5.13, 4.514, 8.373], [1.904, 4.951, 9.726], [9.791, 3.355, 11.495], [10.303, 4.247, 6.075], [4.221, 5.457, 6.108], [9.895, 3.209, 9.875], [0.774, 0.091, 9.316], [7.432, 10.279, 11.244], [6.329, 4.674, 9.501], [3.804, 10.355, 7.967], [9.803, 10.426, 10.051], [2.442, 7.147, 5.629], [4.506, 8.368, 6.328], [0.769, 9.697, 7.965], [0.193, 8.203, 5.866], [6.068, 9.368, 11.006], [3.881, 3.787, 13.828], [7.91, 7.113, 8.029], [4.909, 0.551, 8.917], [8.897, 3.872, 16.278], [7.689, 4.542, 8.6], [4.296, 1.974, 9.42], [3.37, 6.848, 8.161], [0.644, 4.16, 11.926], [4.867, 6.39, 13.737], [8.913, 9.549, 11.098], [1.024, 6.764, 23.302], [1.016, 2.762, 21.734], [1.024, 5.287, 21.918], [4.522, 1.51, 23.314], [10.103, 4.323, 20.081], [2.013, 4.12, 16.369], [2.774, 5.613, 23.734], [0.33, 5.857, 18.873], [7.447, 7.194, 13.735], [8.723, 6.034, 15.444], [6.271, 4.173, 22.208], [6.274, 0.362, 23.74], [1.02, 1.507, 23.314], [8.02, 0.04, 21.92], [6.57, 3.243, 14.531], [2.587, 3.545, 20.028], [4.239, 1.397, 14.817], [2.0, 9.32, 17.064], [7.406, 9.969, 15.907], [3.99, 7.295, 19.574], [8.022, 6.763, 23.305], [4.519, 8.01, 21.726], [1.022, 0.042, 21.912], [0.727, 2.607, 19.701], [2.771, 2.804, 23.688], [8.017, 2.763, 21.728], [0.068, 7.884, 18.095], [6.828, 5.542, 18.893], [6.274, 8.053, 23.682], [8.021, 1.511, 23.312], [4.523, 0.038, 21.925], [2.772, 4.171, 22.212], [7.285, 0.649, 14.269], [6.325, 4.065, 20.097], [7.654, 1.477, 16.884], [5.692, 8.536, 12.324], [6.272, 9.425, 22.21], [9.771, 9.428, 22.198], [4.436, 3.485, 19.319], [4.04, 9.188, 16.34], [6.233, 7.297, 19.564], [4.523, 6.758, 23.309], [2.766, 8.056, 23.679], [9.764, 2.807, 23.69], [8.018, 8.013, 21.719], [9.706, 2.252, 16.921], [2.116, 6.461, 19.452], [9.773, 5.618, 23.732], [4.521, 5.287, 21.919], [8.592, 8.396, 15.574], [9.772, 8.058, 23.669], [1.171, 9.419, 19.035], [4.519, 2.759, 21.729], [2.771, 9.424, 22.204], [3.683, 3.382, 17.272], [0.72, 3.555, 17.92], [9.214, 1.88, 18.914], [1.194, 0.863, 18.884], [7.383, 0.925, 18.919], [9.773, 0.363, 23.73], [6.272, 5.611, 23.732], [0.903, 5.79, 16.923], [8.685, 6.433, 19.051], [8.06, 8.393, 19.526], [2.767, 0.361, 23.733], [6.67, 9.872, 20.059], [8.022, 5.29, 21.917], [1.024, 8.012, 21.716], [6.269, 2.804, 23.683], [9.77, 4.175, 22.213], [9.788, 9.357, 20.076], [5.692, 2.017, 18.61], [5.628, 2.322, 16.23], [2.354, 8.74, 13.637], [5.864, 3.642, 10.674], [10.319, 8.412, 13.017], [7.296, 2.234, 12.928], [9.442, 9.518, 12.65], [4.285, 7.957, 17.757], [8.176, 5.038, 16.177], [0.566, 7.813, 16.017], [0.449, 1.029, 13.992], [5.737, 8.634, 15.056], [4.65, 5.41, 18.844], [2.602, 5.566, 15.023], [7.008, 5.094, 16.943], [0.926, 2.68, 15.501], [8.543, 7.249, 14.646], [2.857, 9.068, 20.014], [7.959, 9.677, 17.925], [9.744, 1.946, 12.371], [3.024, 8.42, 14.748], [5.501, 0.021, 16.712], [9.89, 7.401, 13.927]]}, "structure_after_r2SCAN": {"cell_angstrom": [10.5, 10.5, 29.0], "elements": "O Si O O O Si Si Si Si O O Si O O Si O O Si O O O Si O O O O O Si Si Si O O O O O Si O Si O Si O O O Si Si O O O Si Si O O Si O Si O O O O O O Si O O Si O O O O O O Si Hf O O Hf O Hf O Hf O O Hf O Hf O O O O O Hf Hf Hf O O Hf O O O Hf O Hf O Hf O O O O Hf Hf Hf Hf O Hf O O O Hf O O O O O Hf O Hf O O O O Hf O O O O Hf O O O O O Hf O O Ce B O B Ce O O B Ce Ce O O O O O B O O O O O O", "tags": "0001011010000111101011011110001101000101110000011001111010000110010101112222112111222211111122212211222211112211122221122121221111122111212222111111111111111111111111", "positions_angstrom": [[9.705, 2.914, 5.341], [5.353, 4.503, 6.752], [2.316, 9.972, 5.866], [6.601, 6.157, 10.158], [0.91, 6.389, 7.682], [6.058, 7.754, 13.712], [3.761, 2.257, 13.549], [0.956, 6.766, 6.083], [3.628, 5.581, 13.667], [6.154, 0.969, 7.948], [7.594, 1.298, 5.78], [10.492, 2.656, 8.492], [0.578, 3.699, 7.396], [8.606, 8.098, 10.473], [4.539, 2.728, 10.832], [1.907, 7.423, 9.981], [1.856, 10.022, 10.352], [9.18, 1.547, 6.118], [4.988, 10.395, 10.402], [6.654, 5.392, 6.373], [2.953, 5.74, 12.178], [1.8, 8.562, 11.059], [1.204, 1.643, 8.87], [2.925, 8.661, 12.23], [2.392, 1.606, 13.01], [4.9, 2.057, 12.309], [8.468, 4.291, 11.798], [7.882, 5.614, 7.378], [3.874, 9.891, 6.403], [2.011, 6.292, 8.868], [1.149, 9.402, 13.699], [6.303, 8.584, 9.545], [5.508, 2.968, 6.235], [9.783, 0.847, 15.566], [10.183, 0.298, 5.768], [0.75, 9.684, 6.332], [4.953, 0.424, 5.7], [7.429, 7.441, 9.556], [9.308, 1.839, 7.717], [2.171, 4.659, 11.263], [0.429, 8.136, 11.767], [3.16, 3.406, 11.205], [0.666, 5.363, 5.26], [6.073, 1.426, 6.382], [3.725, 6.947, 6.565], [9.153, 5.271, 6.534], [5.13, 4.514, 8.373], [2.001, 4.924, 9.669], [9.855, 3.588, 11.432], [10.303, 4.247, 6.075], [4.221, 5.457, 6.108], [9.951, 3.326, 9.834], [0.796, 0.106, 9.292], [7.459, 10.342, 11.164], [6.331, 4.71, 9.49], [3.804, 10.355, 7.967], [9.843, 10.47, 10.033], [2.442, 7.147, 5.629], [4.506, 8.368, 6.328], [0.769, 9.697, 7.965], [0.193, 8.203, 5.866], [6.124, 9.402, 10.952], [3.703, 3.892, 13.954], [7.91, 7.113, 8.029], [4.909, 0.551, 8.917], [9.189, 4.104, 15.748], [7.689, 4.542, 8.6], [4.326, 1.983, 9.442], [3.37, 6.848, 8.161], [0.735, 4.324, 11.895], [4.985, 6.467, 13.734], [8.931, 9.612, 11.073], [1.276, 7.359, 23.012], [1.268, 3.357, 21.444], [1.276, 5.882, 21.629], [4.774, 2.105, 23.025], [10.384, 4.808, 19.763], [2.198, 4.328, 16.153], [3.025, 6.208, 23.445], [0.698, 6.453, 18.897], [7.571, 7.227, 13.848], [9.083, 6.433, 15.601], [6.523, 4.768, 21.918], [6.526, 0.957, 23.451], [1.272, 2.102, 23.024], [8.272, 0.636, 21.63], [6.432, 3.667, 14.358], [2.786, 4.143, 19.706], [4.208, 1.455, 14.869], [2.153, 9.743, 16.74], [7.75, 10.426, 15.808], [4.336, 7.918, 19.317], [8.274, 7.358, 23.015], [4.77, 8.606, 21.437], [1.274, 0.637, 21.623], [0.946, 3.032, 19.45], [3.022, 3.399, 23.399], [8.269, 3.358, 21.439], [0.401, 8.26, 17.856], [7.107, 6.044, 18.63], [6.526, 8.648, 23.392], [8.273, 2.107, 23.023], [4.775, 0.633, 21.636], [3.024, 4.766, 21.923], [7.376, 1.148, 14.192], [6.599, 4.598, 19.831], [7.836, 2.015, 16.808], [5.848, 8.486, 12.229], [6.524, 10.02, 21.92], [10.023, 10.023, 21.909], [4.662, 4.055, 19.093], [4.282, 9.734, 16.0], [6.499, 7.835, 19.246], [4.774, 7.353, 23.02], [3.018, 8.651, 23.39], [10.016, 3.402, 23.401], [8.27, 8.608, 21.43], [9.884, 2.562, 16.716], [2.493, 7.085, 19.358], [10.025, 6.213, 23.443], [4.773, 5.882, 21.63], [8.627, 8.739, 15.446], [10.024, 8.653, 23.38], [1.454, 9.882, 18.762], [4.77, 3.354, 21.44], [3.022, 10.019, 21.915], [3.901, 3.787, 17.044], [0.93, 3.687, 17.56], [9.467, 2.34, 18.761], [1.455, 1.3, 18.618], [7.606, 1.461, 18.828], [10.025, 0.958, 23.44], [6.524, 6.207, 23.443], [1.32, 6.036, 17.021], [8.95, 6.962, 18.891], [8.318, 8.886, 19.308], [3.019, 0.956, 23.444], [6.854, 10.369, 19.819], [8.273, 5.885, 21.627], [1.276, 8.607, 21.426], [6.521, 3.399, 23.394], [10.022, 4.77, 21.924], [10.072, 9.853, 19.795], [5.87, 2.505, 18.445], [5.795, 2.664, 16.14], [2.477, 8.944, 13.479], [5.903, 3.659, 10.669], [10.416, 8.647, 12.979], [7.336, 2.681, 12.839], [9.473, 9.701, 12.622], [4.449, 8.545, 17.467], [8.516, 5.268, 16.016], [1.032, 7.951, 15.864], [0.494, 1.229, 13.846], [5.81, 8.901, 14.85], [4.944, 5.946, 18.535], [2.55, 5.928, 14.826], [7.379, 5.226, 16.809], [1.115, 2.814, 15.228], [8.718, 7.522, 14.69], [3.159, 9.682, 19.728], [8.271, 10.247, 17.782], [9.722, 2.191, 12.293], [3.158, 8.684, 14.592], [5.845, 0.409, 16.552], [10.041, 7.675, 13.926]]}, "run_times": ["melt and quench of 2 cells with the learned potential PET-MAD, 64 runs (166 atoms): 3,548 to 6,232 s each on 4 vCPUs (AMD EPYC, Intel Xeon).", "r²SCAN relaxation, 127 runs (166 atoms): 503 to 9,206 s each on 16 vCPUs (AMD EPYC, Intel Xeon).", "HSE06 single point, 4 runs (166 atoms): 653 to 1,732 s each on 16 vCPUs (AMD EPYC, Intel Xeon)."]}